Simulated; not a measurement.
{"formula": "BaCrAsO6", "space_group": "P312", "property": "electronic permittivity and Born charges", "method": {"name": "HSE06 perturbation theory, with the ions held, on the structure from r²SCAN+U (U = 1 eV on Cr), in its magnetic order and averaged over that order's domains", "program": "dft", "known_error": "In our tests of HSE06 on 15 magnetic insulators, beside four in which it gave no value or didn't finish, the electronic permittivity was typically 6% from the measured one, and no crystal's mean error was much over 10%, except in two compounds of Eu, whose values were 20 and 51% too high."}, "notes": ["The indices and the reflectance, at normal incidence, hold well below the gap and above the vibrations, and the polarisability is by Clausius and Mossotti's relation. A single permittivity is a mean over directions, and the single index and the reflectance follow from the mean electronic permittivity. The principal indices are listed lowest first, and the birefringence is their spread.", "Tensors have x along a and y in the plane of a and b, and a Born tensor is that of the atom at its site's listed position, with a row for each direction of the field.", "The structure's stability wasn't tested in HSE06.", "The remaining notes are on the crystal's structure and ground state.", "In our tests on oxides, the gap in r²SCAN with a U missed measured ones by 0.5 eV on average, and was about as often too wide as too narrow.", "r²SCAN+U can choose the wrong magnetic order, or give one to a crystal that really has none."], "caution": "Some of these results are doubtful; see the notes after them.", "values": {"electronic_permittivity": 4.27, "refractive_index": 2.07, "principal_refractive_indices": [1.839, 2.171, 2.171], "birefringence": 0.332, "reflectance_below_the_gap": 0.121, "electronic_polarisability_Å3_per_formula_unit": 15.2, "electronic_permittivity_tensor": [[4.71, 0, 0], [0, 4.71, 0], [0, 0, 3.38]], "born_charges_e": [{"site": "Ba", "mean": 2.98, "tensor": [[2.55, 0, 0], [0, 2.55, 0], [0, 0, 3.85]]}, {"site": "Cr", "mean": 4.65, "tensor": [[5.43, 0, 0], [0, 5.43, 0], [0, 0, 3.08]]}, {"site": "As", "mean": 4.59, "tensor": [[6.13, 0, 0], [0, 6.13, 0], [0, 0, 1.49]]}, {"site": "O", "mean": -2.04, "tensor": [[-1.5, 0.5, 0.41], [0.36, -3.2, -0.58], [0.5, -0.33, -1.4]]}]}, "structure": {"cell": {"a": 4.968, "c": 5.719}, "sites": [["Ba", "1a", 0, 0, 0], ["Cr", "1d", "1/3", "2/3", 0.5], ["As", "1f", "2/3", "1/3", 0.5], ["O", "6l", 0.407, 0.0038, 0.6858]], "relaxed_in": "r²SCAN+U (U = 1 eV on Cr)", "starting_structure": "a calculated one from the Alexandria database"}, "ground_state": {"method": "r²SCAN+U", "program": "dft", "energy_above_hull_meV_per_atom": 120, "magnetic_order": "antiferromagnetic"}, "notes_on_the_results": {"notes": ["Where the gap without exact exchange is narrow or closed, as it is here, HSE06's electronic permittivity can be far off."]}, "run_times": {"this_property": ["HSE06 single point (18 atoms, 36 k-points, spin-polarised): 9.4 min on 16 vCPUs (Intel Xeon).", "HSE06 DFPT permittivity and Born charges with their ground state (18 atoms, 36 k-points, further k-points of its own for the field's response, spin-polarised): 6.0 min on 32 vCPUs (Intel Xeon).", "Together these used 5.7 vCPU-hours."]}}